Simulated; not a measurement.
{"formula": "C8H20Cl4N2Pb", "space_group": "P2_1/c", "property": "relaxed structure and formation energy", "method": {"name": "r²SCAN+rVV10", "program": "dft", "known_error": "On molecular and organic crystals with hydrogen in our tests, none with a Hubbard U, it put 14 formation energies 0.1 eV per atom below their measured enthalpies, and made volumes 5% too small, on average. Its competing phases and elements may have used any of our builds. Put on one zero, their energies agreed within 0.13 meV per atom in nine of ten, but about one magnetic run in fifty ended in another state."}, "notes": ["The values with spin–orbit coupling rest on a further run, with no atom moved. All the others leave it out.", "The hull is built from a list of measured and predicted phases of these elements, in the same method. Most of those were relaxed by a learned potential and then loosely by DFT, which in a few left the potential's cell as it was.", "Without spin–orbit coupling, which lowers free atoms of Tl, Pb, Bi and Po, the cohesive energy is too high.", "The formation energy leaves out zero-point energy, which matters with so much hydrogen, and in our tests those of compounds rich in N–H bonds lay 0.06 to 0.19 eV per atom below their measured enthalpies.", "An organic compound can lie far above the hull and still keep, since its bonds change only over high barriers.", "The groups are judged by their atoms' distances, and leave out bonds to metals.", "A label such as H1 counts that element's sites, in the structure's order.", "The formation energy is relative to N₂ molecules, H₂ molecules, fcc Pb, graphite and Cl₂ molecules.", "Our list of phases has no other structure of this formula, so none was compared.", "Without spin–orbit coupling, the gap in r²SCAN+rVV10 of a halide of Tl or Pb is typically about 10% too narrow.", "With spin–orbit coupling a gap in r²SCAN+rVV10 is usually too narrow, so it needn't be nearer the real one than the gap without."], "values": {"formation_energy_eV_per_atom": -0.362, "energy_above_hull_meV_per_atom": 116, "cohesive_energy_eV_per_atom": 3.97, "band_gap_eV": 3.43, "gap_is_direct": true, "least_direct_gap_eV": 3.43, "density_g_per_cm3": 2.17, "volume_Å3_per_atom": 10.77, "magnetic_order": "none", "formation_energy_with_spin_orbit_eV_per_atom": -0.353, "band_gap_with_spin_orbit_eV": 2.59, "least_direct_gap_with_spin_orbit_eV": 2.59, "covalent_groups_of_non_metals_per_formula_unit": {"C4H10N": 2}, "dimensions_of_bonding": 2, "is_polar": false, "nearest_neighbours_Å": {"N–H": 1.03, "H–C": 1.09, "H–Cl": 2.14, "Pb–Cl": 2.86}, "neighbours": {"N": "3 H (2 at 1.03 and 1 at 1.04 Å) and 1 C at 1.48 Å", "H1 and H2": "1 N at 1.03 Å, facing 1 Cl at 2.26 to 2.28 Å (N–H···Cl 154°)", "H3": "1 N at 1.04 Å, facing 1 Cl at 2.14 Å (N–H···Cl 179°)", "H4, H5, H6, H7, H8, H9 and H10": "1 C at 1.09 Å", "Pb": "6 Cl (2 at 2.86, 2 at 2.88 and 2 at 2.89 Å) [PbCl₆ octahedron, angles 85 to 95°]", "C1": "1 H at 1.09 Å, 1 N at 1.48 Å and 2 C at 1.53 Å", "C2, C3 and C4": "2 H at 1.09 Å (108 to 109° apart) and 2 C at 1.53 to 1.55 Å (C–C–C 87 to 88°)", "Cl1": "1 H at 2.28 Å (bonded to another atom) and 2 Pb at 2.88 and 2.89 Å (Pb–Cl–Pb 147°)", "Cl2": "1 H at 2.14 Å (bonded to another atom) and 1 Pb at 2.86 Å"}, "lowest_mixture_of_other_formulas": [{"formula": "CH4", "space_group": "I-43m", "share_of_atoms": 0.429, "formation_energy_eV_per_atom": -0.258, "structure_is_from": "the Materials Project"}, {"formula": "NH4Cl", "space_group": "P-43m", "share_of_atoms": 0.343, "formation_energy_eV_per_atom": -0.706, "structure_is_from": "the Materials Project"}, {"formula": "C", "share_of_atoms": 0.143}, {"formula": "PbCl2", "space_group": "Pnma", "share_of_atoms": 0.086, "formation_energy_eV_per_atom": -1.464, "structure_is_from": "the Materials Project"}], "energy_above_that_mixture_meV_per_atom": 116}, "structure": {"cell": {"a": 12.918, "b": 7.61, "c": 8.031, "beta": 107.19}, "sites": [["N", "4e", 0.1915, 0.0264, 0.5289], ["H", "4e", 0.1252, 0.5235, 0.059], ["H", "4e", 0.178, 0.0255, 0.3956], ["H", "4e", 0.2014, 0.157, 0.5683], ["H", "4e", 0.2682, 0.7165, 0.0946], ["H", "4e", 0.3298, 0.618, 0.4059], ["H", "4e", 0.3404, 0.1006, 0.8361], ["H", "4e", 0.3945, 0.1088, 0.5394], ["H", "4e", 0.4118, 0.6057, 0.9652], ["H", "4e", 0.481, 0.7075, 0.2789], ["H", "4e", 0.4739, 0.5117, 0.6758], ["Pb", "2a", 0, 0, 0], ["C", "4e", 0.2898, 0.5778, 0.1153], ["C", "4e", 0.3492, 0.5379, 0.307], ["C", "4e", 0.3933, 0.5314, 0.0687], ["C", "4e", 0.4562, 0.57, 0.2614], ["Cl", "4e", 0.0433, 0.6917, 0.2179], ["Cl", "4e", 0.2253, 0.0748, 0.1506]], "relaxed_in": "r²SCAN+rVV10", "before_relaxation": {"source": "a measured one from the Crystallography Open Database", "space_group": "P2_1/c", "cell": {"a": 13.219, "b": 7.618, "c": 8.093, "beta": 106.83}, "sites": [["N", "4e", 0.1909, 0.026, 0.532], ["H", "4e", 0.1359, 0.5157, 0.066], ["H", "4e", 0.1758, 0.0166, 0.4149], ["H", "4e", 0.202, 0.1412, 0.5625], ["H", "4e", 0.2768, 0.7076, 0.0977], ["H", "4e", 0.331, 0.6312, 0.3874], ["H", "4e", 0.3322, 0.0786, 0.8446], ["H", "4e", 0.3921, 0.1009, 0.5429], ["H", "4e", 0.4098, 0.6018, 0.9905], ["H", "4e", 0.4761, 0.6857, 0.2817], ["H", "4e", 0.4979, 0.5225, 0.682], ["Pb", "2a", 0, 0, 0], ["C", "4e", 0.2901, 0.579, 0.118], ["C", "4e", 0.344, 0.542, 0.307], ["C", "4e", 0.3902, 0.524, 0.075], ["C", "4e", 0.447, 0.565, 0.263], ["Cl", "4e", 0.0392, 0.6915, 0.216], ["Cl", "4e", 0.219, 0.0722, 0.1494]]}}, "measured": ["Measured at 173 K: a = 13.219 Å, b = 7.618 Å, c = 8.093 Å and β = 106.83° (Billing and Lemmerer, CrystEngComm, 2009; COD 7200637). The relaxed volume is 3.3% smaller. In the measured cell, the relaxed fractional coordinates put every atom but H within 0.14 Å of its measured place, and every H within 0.32 Å. A measured place of H is often rough, above all where it was found with X-rays, which hardly see H and put it too near the atom that it is bonded to."], "notes_on_the_results": {"notes": ["DFT reaches this structure both by itself and after a learned potential has taken the relaxation's first steps. No distortion of lower symmetry was looked for, except any that an order of spins or orbitals brings, so the crystal may be unstable against one.", "Through its 6 Cl, Pb shares corners with 4 Pb (Pb–Cl–Pb 147°). That count leaves out N and C.", "The strongest bonds, judged by their lengths, form layers and separate C₄H₁₀N groups, and the shortest contact between those is H–Cl at 2.14 Å. Between atoms other than H it is N–Cl at 3.18 Å.", "No moments survive from a start with parallel spins.", "The band gap is direct, at the zone-boundary point k = (0.5, 0, 0). The conduction bands are as low at Γ, to within 0.01 eV. Here k is in the reciprocal axes of the conventional cell."]}, "run_times": {"relaxation_and_ground_state": ["The learned potential PET-MAD, first guess at the structure, which DFT may not use (70 atoms): 24 s on 4 vCPUs (Intel Xeon).", "r²SCAN+rVV10 single point, 3 runs (70 atoms, 12 k-points): from 9 s to 20 s (spin-polarised) on 16 vCPUs (AMD EPYC), summing to 44 s.", "r²SCAN+rVV10 relaxation, 4 runs (70 atoms): from 16 s (12 k-points, 8 steps) to 56 s (60 k-points, 2 steps) on 16 vCPUs, summing to 2.0 min.", "r²SCAN+rVV10 single point with band energies, 2 runs (70 atoms, 12 k-points): 11 s (bands at 10 k-points) and 25 s (bands at 44 k-points) on 16 vCPUs (AMD EPYC).", "r²SCAN+rVV10+SOC single point with band energies, 2 runs (70 atoms, 12 k-points): 30 s (bands at 10 k-points) and 35 s (with a search for the band edges over many further k-points) on 16 vCPUs (AMD EPYC).", "Together these used 73 vCPU-minutes."]}}